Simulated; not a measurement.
{"formula": "NaTi2O2(AsO4)", "space_group": "C2/c", "property": "electric field gradients and quadrupole couplings", "method": {"name": "r²SCAN", "program": "dft", "known_error": "In our tests on 74 crystals, 83 quadrupole couplings of various elements lay typically 10% from the measured ones, and within 25% four times in five, though small ones can be far off."}, "notes": ["The gradients are for atoms at rest. Vzz is the tensor's principal value of largest size. A coupling is the size of eQVzz/h, for the isotope's tabulated quadrupole moment Q (Stone, IAEA, INDC(NDS)-0833, 2021). A site's number counts its element's sites in the structure's order.", "The remaining notes are on the crystal's structure and ground state.", "In a wide-gap oxide of Ti, V, Nb, Ta, Mo or W, the gap in r²SCAN is typically 0 to 15% below the measured edge of absorption, by our tests."], "caution": "Some of these results are doubtful; see the notes after them.", "values": {"sites": {"Na": {"Vzz_1e21_V_per_m2": -0.8, "asymmetry": 0.91, "isotope": "23Na", "quadrupole_coupling_size_MHz": 2.01, "highest_NQR_line_MHz": 1.14}, "Ti": {"Vzz_1e21_V_per_m2": -2.77, "asymmetry": 0.91, "isotope": "49Ti", "quadrupole_coupling_size_MHz": 16.6, "highest_NQR_line_MHz": 3.23}, "As": {"Vzz_1e21_V_per_m2": -25.7, "asymmetry": 0.45, "Vzz_axis": "along b", "isotope": "75As", "quadrupole_coupling_size_MHz": 193, "highest_NQR_line_MHz": 99.7}, "O1": {"Vzz_1e21_V_per_m2": 8.89, "asymmetry": 0.17, "isotope": "17O", "quadrupole_coupling_size_MHz": 5.5, "highest_NQR_line_MHz": 1.64}, "O2": {"Vzz_1e21_V_per_m2": 4.42, "asymmetry": 0.2, "isotope": "17O", "quadrupole_coupling_size_MHz": 2.74, "highest_NQR_line_MHz": 0.815}, "O3": {"Vzz_1e21_V_per_m2": 1.69, "asymmetry": 0.21, "isotope": "17O", "quadrupole_coupling_size_MHz": 1.05, "highest_NQR_line_MHz": 0.312}}}, "structure": {"cell": {"a": 10.814, "b": 9.147, "c": 5.95, "beta": 108.23}, "sites": [["Na", "4e", 0, 0.1008, 0.25], ["Ti", "8f", 0.2191, 0.4027, 0.2238], ["As", "4e", 0, 0.7408, 0.25], ["O", "8f", 0.1002, 0.1273, 0.6674], ["O", "8f", 0.1283, 0.2473, 0.0968], ["O", "8f", 0.1802, 0.4605, 0.49]], "relaxed_in": "r²SCAN", "starting_structure": "a calculated one from the Alexandria database"}, "ground_state": {"method": "r²SCAN", "program": "dft", "energy_above_hull_meV_per_atom": 72, "magnetic_order": "none"}, "notes_on_the_results": {"notes": ["By Löwdin's projections, As's p orbital along the axis of Vzz holds 0.89 electrons, and the two across it 0.58 each on average. These counts move charge from anions to cations, so they compare only between sites with like neighbours, and to about 0.03 electron. In our tests such counts followed large changes of a gradient, but not always those of about 10%.", "Where the asymmetry is near 1, Vzz's sign and axis say little."]}, "run_times": {"this_property": ["r²SCAN single point with electric field gradients (20 atoms, 144 k-points): 13 s on 16 vCPUs (Intel Xeon).", "r²SCAN single point (20 atoms, 144 k-points): 24 s on 16 vCPUs (Intel Xeon).", "Together these used 9.9 vCPU-minutes."]}}